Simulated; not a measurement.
{"material": "amorphous Ho₂Ti₂O₇ on 4H-SiC", "family": "amorphous insulators on GaN and silicon carbide", "design": {"channel": "4H-SiC", "host": "Ti", "guest": "Ho", "share": 0.5, "nitrogen": 0}, "what": "one periodic stack of amorphous Ho₂Ti₂O₇ and 4H-SiC(0001), with two interfaces", "formula": "Ho18Ti18C120H24O75Si120", "method": "Quenched from the melt with the learned potential PET-MAD, and partly relaxed in r²SCAN (our DFT code) with the channel's inner planes held. The barriers use this stack's line-up, HSE06 edges for the channel, and dielectric-dependent PBE0 edges for the vibrating glass. The channel is two mirrored halves, whose backs are capped with hydrogen and face each other across a gap.", "check_against_measurements": {"summary": "Barriers for holes were compared with 18 photoemission values from three groups, mostly of simple oxides on GaN. A change of insulator within one group's values was 0.63 eV off, against 1.03 eV for predicting no change, but among the metal oxides alone it was hardly better than predicting no change. Barriers for electrons failed the same check (1.6 eV off, no better than no change), and oxynitrides, the interface's own dipole and the other properties are unchecked.", "properties": {"barrier for holes": {"bar": "missed, with an error in a change of 0.63 eV, where 0.5 was allowed and predicting no change gives 1.03", "least_change_taken_as_resolved": "0.65 eV"}}, "failed": {"barrier for electrons": "an error in a change of 1.63 eV, against a bar of 0.50 and 1.60 for predicting no change"}}, "known_limit": "Against 12 measured cases on GaN and SiC, ten of this method's conduction edges were within about 0.8 eV, as often high as low. MgO's was about 3 eV too low, and that of an oxide of Al and Ti 1.5 eV too high. So a change in the barrier for electrons between insulators was no better than predicting none. Where our DFT code holds a lanthanide's 4f shell in the core, it uses pslibrary's PAW files with an added f projector. That projector was set by agreement with VASP, so a repeat in VASP isn't wholly independent.", "caveats": ["The learned potential treated Ho as Y. DFT has Ho with its 4f shell in the core, so the edges leave out any 4f levels.", "By our own rule, a cell is partly crystallised if its cations' strongest Bragg peak is over half a perfect crystal's. Glassy ones have 0.15 to 0.4 of it, and some lie between.", "The hybrid's gaps of these glasses can miss those of real films by about 2 eV either way. Silica's is 9.9 eV against a measured 8.9 (Afanas'ev and Stesmans, 2000), and MgO's barriers on GaN are 2.3 eV for holes and 0.1 for electrons, against a measured 1.2 and 2.8 (Supardan and colleagues, 2019)."], "quench_ps": 13.8, "partly_crystallised": false, "strongest_bragg_peak_of_the_cations": 0.311, "barriers_ev": {"electrons": 0.146, "holes": 1.923}, "r2scan_gap_at_one_k_point_ev": 1.641, "largest_force_left_ev_angstrom": 0.084, "structure_from_learned_potential": {"lattice_angstrom": [[9.228, 5.328, 0.0], [-9.228, 5.328, 0.0], [0.0, 0.0, 44.496]], "sites_fractional": [["Si", 0.9947, 0.4973, 0.6183], ["Si", 0.1651, 0.8376, 0.6172], ["Si", 0.0026, 0.0017, 0.6183], ["Si", 0.1606, 0.3355, 0.6169], ["Si", 0.3301, 0.6674, 0.6179], ["Si", 0.3285, 0.1649, 0.6145], ["Si", 0.4905, 0.4941, 0.6185], ["Si", 0.6647, 0.8367, 0.6164], ["Si", 0.4986, 0.0021, 0.6141], ["Si", 0.6587, 0.3333, 0.6168], ["Si", 0.8305, 0.6697, 0.6179], ["Si", 0.8306, 0.1704, 0.6129], ["C", 0.1624, 0.6667, 0.6039], ["C", 0.3311, 0.9996, 0.601], ["C", 0.1626, 0.1684, 0.6024], ["C", 0.3298, 0.5009, 0.603], ["C", 0.4976, 0.8331, 0.6021], ["C", 0.4952, 0.3335, 0.6017], ["C", 0.6608, 0.6658, 0.6042], ["C", 0.8338, 0.0009, 0.6026], ["C", 0.6631, 0.1698, 0.6008], ["C", 0.8295, 0.5009, 0.6037], ["C", 0.9974, 0.8345, 0.6027], ["C", 0.9973, 0.3361, 0.6011], ["Si", 0.1656, 0.6664, 0.5604], ["Si", 0.3328, 0.9996, 0.559], ["Si", 0.1655, 0.1669, 0.5597], ["Si", 0.3329, 0.5002, 0.5601], ["Si", 0.4994, 0.8326, 0.5594], ["Si", 0.4993, 0.3338, 0.5594], ["Si", 0.6652, 0.6662, 0.5603], ["Si", 0.8339, 0.9997, 0.5596], ["Si", 0.6659, 0.1677, 0.5588], ["Si", 0.833, 0.5004, 0.5603], ["Si", 0.9995, 0.8335, 0.56], ["Si", 0.0001, 0.3346, 0.5591], ["C", 0.1667, 0.5, 0.5453], ["C", 0.3333, 0.8333, 0.5453], ["C", 0.1667, 1.0, 0.5453], ["C", 0.3333, 0.3333, 0.5453], ["C", 0.5, 0.6667, 0.5453], ["C", 0.5, 0.1667, 0.5453], ["C", 0.6667, 0.5, 0.5453], ["C", 0.8333, 0.8333, 0.5453], ["C", 0.6667, 1.0, 0.5453], ["C", 0.8333, 0.3333, 0.5453], ["C", 0.0, 0.6667, 0.5453], ["C", 0.0, 0.1667, 0.5453], ["Si", 0.1667, 0.5, 0.5027], ["Si", 0.3333, 0.8333, 0.5027], ["Si", 0.1667, 1.0, 0.5027], ["Si", 0.3333, 0.3333, 0.5027], ["Si", 0.5, 0.6667, 0.5027], ["Si", 0.5, 0.1667, 0.5027], ["Si", 0.6667, 0.5, 0.5027], ["Si", 0.8333, 0.8333, 0.5027], ["Si", 0.6667, 1.0, 0.5027], ["Si", 0.8333, 0.3333, 0.5027], ["Si", 0.0, 0.6667, 0.5027], ["Si", 0.0, 0.1667, 0.5027], ["C", 0.1667, 0.6667, 0.4885], ["C", 0.3333, 0.0, 0.4885], ["C", 0.1667, 0.1667, 0.4885], ["C", 0.3333, 0.5, 0.4885], ["C", 0.5, 0.8333, 0.4885], ["C", 0.5, 0.3333, 0.4885], ["C", 0.6667, 0.6667, 0.4885], ["C", 0.8333, 0.0, 0.4885], ["C", 0.6667, 0.1667, 0.4885], ["C", 0.8333, 0.5, 0.4885], ["C", 0.0, 0.8333, 0.4885], ["C", 0.0, 0.3333, 0.4885], ["Si", 0.1667, 0.6667, 0.4461], ["Si", 0.3333, 0.0, 0.4461], ["Si", 0.1667, 0.1667, 0.4461], ["Si", 0.3333, 0.5, 0.4461], ["Si", 0.5, 0.8333, 0.4461], ["Si", 0.5, 0.3333, 0.4461], ["Si", 0.6667, 0.6667, 0.4461], ["Si", 0.8333, 0.0, 0.4461], ["Si", 0.6667, 0.1667, 0.4461], ["Si", 0.8333, 0.5, 0.4461], ["Si", 0.0, 0.8333, 0.4461], ["Si", 0.0, 0.3333, 0.4461], ["C", 1.0, 0.5, 0.4321], ["C", 0.1667, 0.8333, 0.4321], ["C", 0.0, 0.0, 0.4321], ["C", 0.1667, 0.3333, 0.4321], ["C", 0.3333, 0.6667, 0.4321], ["C", 0.3333, 0.1667, 0.4321], ["C", 0.5, 0.5, 0.4321], ["C", 0.6667, 0.8333, 0.4321], ["C", 0.5, 1.0, 0.4321], ["C", 0.6667, 0.3333, 0.4321], ["C", 0.8333, 0.6667, 0.4321], ["C", 0.8333, 0.1667, 0.4321], ["Si", 1.0, 0.5, 0.3895], ["Si", 0.1667, 0.8333, 0.3895], ["Si", 0.0, 0.0, 0.3895], ["Si", 0.1667, 0.3333, 0.3895], ["Si", 0.3333, 0.6667, 0.3895], ["Si", 0.3333, 0.1667, 0.3895], ["Si", 0.5, 0.5, 0.3895], ["Si", 0.6667, 0.8333, 0.3895], ["Si", 0.5, 1.0, 0.3895], ["Si", 0.6667, 0.3333, 0.3895], ["Si", 0.8333, 0.6667, 0.3895], ["Si", 0.8333, 0.1667, 0.3895], ["C", 0.1667, 0.6667, 0.3754], ["C", 0.3333, 0.0, 0.3754], ["C", 0.1667, 0.1667, 0.3754], ["C", 0.3333, 0.5, 0.3754], ["C", 0.5, 0.8333, 0.3754], ["C", 0.5, 0.3333, 0.3754], ["C", 0.6667, 0.6667, 0.3754], ["C", 0.8333, 0.0, 0.3754], ["C", 0.6667, 0.1667, 0.3754], ["C", 0.8333, 0.5, 0.3754], ["C", 0.0, 0.8333, 0.3754], ["C", 0.0, 0.3333, 0.3754], ["H", 0.1667, 0.6667, 0.3513], ["H", 0.3333, 0.0, 0.3513], ["H", 0.1667, 0.1667, 0.3513], ["H", 0.3333, 0.5, 0.3513], ["H", 0.5, 0.8333, 0.3513], ["H", 0.5, 0.3333, 0.3513], ["H", 0.6667, 0.6667, 0.3513], ["H", 0.8333, 0.0, 0.3513], ["H", 0.6667, 0.1667, 0.3513], ["H", 0.8333, 0.5, 0.3513], ["H", 0.0, 0.8333, 0.3513], ["H", 0.0, 0.3333, 0.3513], ["Si", 0.003, 0.504, 0.0002], ["Si", 0.1721, 0.8394, 0.0018], ["Si", 0.0034, 0.0021, 0.9978], ["Si", 0.1663, 0.3376, 0.0002], ["Si", 0.3365, 0.674, 0.9994], ["Si", 0.3307, 0.1674, 0.0013], ["Si", 0.5003, 0.5034, 1.0], ["Si", 0.6704, 0.8379, 0.9994], ["Si", 0.5037, 0.0036, 0.9991], ["Si", 0.669, 0.335, 0.9987], ["Si", 0.8375, 0.6661, 0.9987], ["Si", 0.8388, 0.1725, 0.9994], ["C", 0.1689, 0.6702, 0.0142], ["C", 0.3388, 0.005, 0.0149], ["C", 0.1647, 0.169, 0.0142], ["C", 0.3339, 0.5042, 0.0137], ["C", 0.5043, 0.8375, 0.0139], ["C", 0.5007, 0.3354, 0.0134], ["C", 0.6706, 0.6698, 0.0127], ["C", 0.8375, 0.0036, 0.0128], ["C", 0.6703, 0.1692, 0.0134], ["C", 0.8349, 0.5014, 0.0138], ["C", 0.0009, 0.8353, 0.0134], ["C", 0.0016, 0.3375, 0.0144], ["Si", 0.167, 0.667, 0.0566], ["Si", 0.3348, 0.001, 0.0569], ["Si", 0.1657, 0.1667, 0.0565], ["Si", 0.3333, 0.5008, 0.0563], ["Si", 0.5009, 0.8342, 0.0564], ["Si", 0.5003, 0.3336, 0.0562], ["Si", 0.6676, 0.6673, 0.056], ["Si", 0.8342, 0.0007, 0.056], ["Si", 0.6673, 0.167, 0.0561], ["Si", 0.8335, 0.5002, 0.0563], ["Si", 0.9996, 0.8337, 0.0562], ["Si", 1.0, 0.3338, 0.0567], ["C", 0.1667, 0.5, 0.0706], ["C", 0.3333, 0.8333, 0.0706], ["C", 0.1667, 1.0, 0.0706], ["C", 0.3333, 0.3333, 0.0706], ["C", 0.5, 0.6667, 0.0706], ["C", 0.5, 0.1667, 0.0706], ["C", 0.6667, 0.5, 0.0706], ["C", 0.8333, 0.8333, 0.0706], ["C", 0.6667, 1.0, 0.0706], ["C", 0.8333, 0.3333, 0.0706], ["C", 0.0, 0.6667, 0.0706], ["C", 0.0, 0.1667, 0.0706], ["Si", 0.1667, 0.5, 0.1132], ["Si", 0.3333, 0.8333, 0.1132], ["Si", 0.1667, 1.0, 0.1132], ["Si", 0.3333, 0.3333, 0.1132], ["Si", 0.5, 0.6667, 0.1132], ["Si", 0.5, 0.1667, 0.1132], ["Si", 0.6667, 0.5, 0.1132], ["Si", 0.8333, 0.8333, 0.1132], ["Si", 0.6667, 1.0, 0.1132], ["Si", 0.8333, 0.3333, 0.1132], ["Si", 0.0, 0.6667, 0.1132], ["Si", 0.0, 0.1667, 0.1132], ["C", 0.1667, 0.6667, 0.1273], ["C", 0.3333, 0.0, 0.1273], ["C", 0.1667, 0.1667, 0.1273], ["C", 0.3333, 0.5, 0.1273], ["C", 0.5, 0.8333, 0.1273], ["C", 0.5, 0.3333, 0.1273], ["C", 0.6667, 0.6667, 0.1273], ["C", 0.8333, 0.0, 0.1273], ["C", 0.6667, 0.1667, 0.1273], ["C", 0.8333, 0.5, 0.1273], ["C", 0.0, 0.8333, 0.1273], ["C", 0.0, 0.3333, 0.1273], ["Si", 0.1667, 0.6667, 0.1698], ["Si", 0.3333, 0.0, 0.1698], ["Si", 0.1667, 0.1667, 0.1698], ["Si", 0.3333, 0.5, 0.1698], ["Si", 0.5, 0.8333, 0.1698], ["Si", 0.5, 0.3333, 0.1698], ["Si", 0.6667, 0.6667, 0.1698], ["Si", 0.8333, 0.0, 0.1698], ["Si", 0.6667, 0.1667, 0.1698], ["Si", 0.8333, 0.5, 0.1698], ["Si", 0.0, 0.8333, 0.1698], ["Si", 0.0, 0.3333, 0.1698], ["C", 1.0, 0.5, 0.1838], ["C", 0.1667, 0.8333, 0.1838], ["C", 0.0, 0.0, 0.1838], ["C", 0.1667, 0.3333, 0.1838], ["C", 0.3333, 0.6667, 0.1838], ["C", 0.3333, 0.1667, 0.1838], ["C", 0.5, 0.5, 0.1838], ["C", 0.6667, 0.8333, 0.1838], ["C", 0.5, 1.0, 0.1838], ["C", 0.6667, 0.3333, 0.1838], ["C", 0.8333, 0.6667, 0.1838], ["C", 0.8333, 0.1667, 0.1838], ["Si", 1.0, 0.5, 0.2263], ["Si", 0.1667, 0.8333, 0.2263], ["Si", 0.0, 0.0, 0.2263], ["Si", 0.1667, 0.3333, 0.2263], ["Si", 0.3333, 0.6667, 0.2263], ["Si", 0.3333, 0.1667, 0.2263], ["Si", 0.5, 0.5, 0.2263], ["Si", 0.6667, 0.8333, 0.2263], ["Si", 0.5, 1.0, 0.2263], ["Si", 0.6667, 0.3333, 0.2263], ["Si", 0.8333, 0.6667, 0.2263], ["Si", 0.8333, 0.1667, 0.2263], ["C", 0.1667, 0.6667, 0.2405], ["C", 0.3333, 0.0, 0.2405], ["C", 0.1667, 0.1667, 0.2405], ["C", 0.3333, 0.5, 0.2405], ["C", 0.5, 0.8333, 0.2405], ["C", 0.5, 0.3333, 0.2405], ["C", 0.6667, 0.6667, 0.2405], ["C", 0.8333, 0.0, 0.2405], ["C", 0.6667, 0.1667, 0.2405], ["C", 0.8333, 0.5, 0.2405], ["C", 0.0, 0.8333, 0.2405], ["C", 0.0, 0.3333, 0.2405], ["H", 0.1667, 0.6667, 0.2646], ["H", 0.3333, 0.0, 0.2646], ["H", 0.1667, 0.1667, 0.2646], ["H", 0.3333, 0.5, 0.2646], ["H", 0.5, 0.8333, 0.2646], ["H", 0.5, 0.3333, 0.2646], ["H", 0.6667, 0.6667, 0.2646], ["H", 0.8333, 0.0, 0.2646], ["H", 0.6667, 0.1667, 0.2646], ["H", 0.8333, 0.5, 0.2646], ["H", 0.0, 0.8333, 0.2646], ["H", 0.0, 0.3333, 0.2646], ["Ti", 0.5677, 0.4307, 0.8717], ["Ho", 0.8334, 0.0312, 0.8629], ["O", 0.6392, 0.3331, 0.6538], ["O", 0.7996, 0.7146, 0.7781], ["O", 0.6788, 0.8465, 0.9618], ["O", 0.2444, 0.0717, 0.8313], ["O", 0.9471, 0.4366, 0.9116], ["O", 0.5025, 0.5181, 0.7945], ["O", 0.009, 0.9991, 0.9601], ["O", 0.6301, 0.7563, 0.7202], ["O", 0.3701, 0.3339, 0.8613], ["Ho", 0.5535, 0.9681, 0.8037], ["O", 0.8199, 0.8752, 0.9057], ["Ti", 0.7824, 0.157, 0.7381], ["O", 0.0874, 0.7938, 0.858], ["O", 0.3513, 0.7068, 0.7167], ["Ho", 0.307, 0.9756, 0.8691], ["O", 0.9122, 0.4388, 0.8263], ["O", 0.687, 0.99, 0.7603], ["O", 0.8279, 0.6769, 0.6548], ["O", 0.495, 0.5063, 0.9633], ["O", 0.413, 0.1113, 0.6995], ["Ti", 0.4669, 0.8314, 0.9341], ["O", 0.6539, 0.4481, 0.8336], ["O", 0.9477, 0.2316, 0.7592], ["O", 0.0506, 0.0193, 0.7821], ["O", 0.8476, 0.679, 0.7179], ["Ho", 0.8115, 0.5004, 0.686], ["O", 0.5145, 0.0037, 0.651], ["O", 0.4938, 0.6963, 0.9149], ["Ho", 0.6308, 0.5814, 0.7459], ["O", 0.5068, 0.0024, 0.9621], ["O", 0.3628, 0.8454, 0.8375], ["O", 0.4193, 0.9496, 0.7593], ["O", 0.3835, 0.8548, 0.901], ["O", 0.5904, 0.4188, 0.7083], ["O", 0.4717, 0.7361, 0.7773], ["O", 0.101, 0.9976, 0.8985], ["Ti", 0.8174, 0.0075, 0.9335], ["Ti", 0.18, 0.034, 0.6865], ["Ho", 0.0039, 0.3097, 0.8048], ["O", 0.0144, 0.9979, 0.6557], ["O", 0.9376, 0.1683, 0.9099], ["Ti", 0.4617, 0.2941, 0.681], ["O", 0.177, 0.8598, 0.6535], ["Ho", 0.0115, 0.8312, 0.751], ["O", 0.2828, 0.2507, 0.6989], ["O", 0.6756, 0.8617, 0.6547], ["O", 0.3544, 0.0914, 0.9153], ["O", 0.3622, 0.4752, 0.7413], ["Ho", 0.3203, 0.5049, 0.6896], ["Ti", 0.9677, 0.8162, 0.8849], ["O", 0.0066, 0.5035, 0.9632], ["Ti", 0.9708, 0.3045, 0.6816], ["Ho", 0.1606, 0.2224, 0.7443], ["O", 0.5971, 0.612, 0.8699], ["Ho", 0.1309, 0.6555, 0.824], ["O", 0.1442, 0.3442, 0.6532], ["O", 0.1707, 0.5392, 0.7886], ["O", 0.3667, 0.1962, 0.7603], ["O", 0.1857, 0.8624, 0.9657], ["Ti", 0.5151, 0.823, 0.7395], ["O", 0.8402, 0.0894, 0.6997], ["O", 0.3225, 0.1553, 0.6509], ["Ho", 0.3392, 0.3349, 0.934], ["O", 0.7714, 0.1505, 0.8298], ["Ti", 0.2093, 0.3625, 0.8657], ["O", 0.8303, 0.6203, 0.9006], ["Ti", 0.7155, 0.2965, 0.8364], ["O", 0.2479, 0.5342, 0.8502], ["O", 0.9791, 0.4759, 0.6555], ["O", 0.9086, 0.8786, 0.8453], ["O", 0.6581, 0.2251, 0.7505], ["O", 0.2231, 0.3264, 0.7924], ["Ho", 0.6644, 0.6504, 0.9276], ["O", 0.0816, 0.7742, 0.9176], ["O", 0.635, 0.8543, 0.838], ["O", 0.334, 0.6732, 0.6547], ["O", 0.8419, 0.6539, 0.9612], ["O", 0.0482, 0.2215, 0.8486], ["Ti", 0.4654, 0.1186, 0.7418], ["O", 0.5668, 0.9829, 0.7076], ["Ho", 0.3341, 0.8541, 0.6855], ["Ti", 0.6759, 0.0206, 0.6738], ["O", 0.5495, 0.1773, 0.8143], ["O", 0.8432, 0.3279, 0.7051], ["O", 0.1071, 0.3603, 0.7093], ["O", 0.8586, 0.1801, 0.962], ["O", 0.8211, 0.1756, 0.6497], ["Ti", 0.1792, 0.9818, 0.9371], ["O", 0.3446, 0.698, 0.9632], ["O", 0.4692, 0.4687, 0.6555], ["O", 0.1931, 0.385, 0.9063], ["O", 0.6346, 0.2657, 0.875], ["O", 0.1608, 0.3422, 0.9631], ["Ti", 0.9457, 0.5986, 0.9307], ["O", 0.6617, 0.0074, 0.9158], ["O", 0.0907, 0.8006, 0.7957], ["O", 0.1726, 0.8869, 0.7104], ["O", 0.0363, 0.0108, 0.7158], ["Ho", 0.448, 0.7304, 0.8677], ["Ti", 0.3351, 0.5259, 0.7786], ["Ho", 0.8333, 0.8445, 0.6894], ["O", 0.3051, 0.1577, 0.9646], ["Ho", 0.6932, 0.6844, 0.8205], ["O", 0.6711, 0.3307, 0.9625], ["Ti", 0.0714, 0.94, 0.8159], ["Ho", 0.5928, 0.1903, 0.9249], ["O", 0.5502, 0.4069, 0.9134], ["Ti", 0.0189, 0.3399, 0.9322], ["Ho", 0.4071, 0.2782, 0.8071]]}, "structure_after_r2scan": {"lattice_angstrom": [[9.228, 5.328, 0.0], [-9.228, 5.328, 0.0], [0.0, 0.0, 44.496]], "sites_fractional": [["Si", 0.9952, 0.4952, 0.6181], ["Si", 0.165, 0.8352, 0.6174], ["Si", 0.0008, 0.9985, 0.6177], ["Si", 0.1618, 0.3341, 0.6168], ["Si", 0.3302, 0.6647, 0.6178], ["Si", 0.3295, 0.1626, 0.6148], ["Si", 0.4905, 0.4921, 0.6187], ["Si", 0.6648, 0.8341, 0.6159], ["Si", 0.4989, 0.9992, 0.6139], ["Si", 0.6592, 0.331, 0.6163], ["Si", 0.8303, 0.6669, 0.6177], ["Si", 0.8314, 0.1684, 0.6131], ["C", 0.1628, 0.6651, 0.604], ["C", 0.3313, 0.9975, 0.6012], ["C", 0.1635, 0.1664, 0.6027], ["C", 0.3302, 0.4992, 0.6028], ["C", 0.4975, 0.8307, 0.6019], ["C", 0.4954, 0.3315, 0.6018], ["C", 0.6611, 0.6637, 0.6041], ["C", 0.8334, 0.9993, 0.6023], ["C", 0.6637, 0.1675, 0.601], ["C", 0.8298, 0.4989, 0.6036], ["C", 0.9975, 0.832, 0.6027], ["C", 0.9978, 0.3339, 0.6012], ["Si", 0.1656, 0.6661, 0.5604], ["Si", 0.3328, 0.9992, 0.5591], ["Si", 0.1657, 0.1666, 0.5598], ["Si", 0.333, 0.4999, 0.5601], ["Si", 0.4992, 0.8321, 0.5594], ["Si", 0.4992, 0.3334, 0.5595], ["Si", 0.6651, 0.6657, 0.5603], ["Si", 0.834, 0.9995, 0.5594], ["Si", 0.6659, 0.1673, 0.5588], ["Si", 0.833, 0.4999, 0.5602], ["Si", 0.9996, 0.833, 0.56], ["Si", 0.0001, 0.3341, 0.5592], ["C", 0.1667, 0.5, 0.5453], ["C", 0.3333, 0.8333, 0.5453], ["C", 0.1667, 1.0, 0.5453], ["C", 0.3333, 0.3333, 0.5453], ["C", 0.5, 0.6667, 0.5453], ["C", 0.5, 0.1667, 0.5453], ["C", 0.6667, 0.5, 0.5453], ["C", 0.8333, 0.8333, 0.5453], ["C", 0.6667, 1.0, 0.5453], ["C", 0.8333, 0.3333, 0.5453], ["C", 0.0, 0.6667, 0.5453], ["C", 0.0, 0.1667, 0.5453], ["Si", 0.1667, 0.5, 0.5027], ["Si", 0.3333, 0.8333, 0.5027], ["Si", 0.1667, 1.0, 0.5027], ["Si", 0.3333, 0.3333, 0.5027], ["Si", 0.5, 0.6667, 0.5027], ["Si", 0.5, 0.1667, 0.5027], ["Si", 0.6667, 0.5, 0.5027], ["Si", 0.8333, 0.8333, 0.5027], ["Si", 0.6667, 1.0, 0.5027], ["Si", 0.8333, 0.3333, 0.5027], ["Si", 0.0, 0.6667, 0.5027], ["Si", 0.0, 0.1667, 0.5027], ["C", 0.1667, 0.6667, 0.4885], ["C", 0.3333, 0.0, 0.4885], ["C", 0.1667, 0.1667, 0.4885], ["C", 0.3333, 0.5, 0.4885], ["C", 0.5, 0.8333, 0.4885], ["C", 0.5, 0.3333, 0.4885], ["C", 0.6667, 0.6667, 0.4885], ["C", 0.8333, 0.0, 0.4885], ["C", 0.6667, 0.1667, 0.4885], ["C", 0.8333, 0.5, 0.4885], ["C", 0.0, 0.8333, 0.4885], ["C", 0.0, 0.3333, 0.4885], ["Si", 0.1667, 0.6667, 0.4461], ["Si", 0.3333, 0.0, 0.4461], ["Si", 0.1667, 0.1667, 0.4461], ["Si", 0.3333, 0.5, 0.4461], ["Si", 0.5, 0.8333, 0.4461], ["Si", 0.5, 0.3333, 0.4461], ["Si", 0.6667, 0.6667, 0.4461], ["Si", 0.8333, 0.0, 0.4461], ["Si", 0.6667, 0.1667, 0.4461], ["Si", 0.8333, 0.5, 0.4461], ["Si", 0.0, 0.8333, 0.4461], ["Si", 0.0, 0.3333, 0.4461], ["C", 1.0, 0.5, 0.4321], ["C", 0.1667, 0.8333, 0.4321], ["C", 0.0, 0.0, 0.4321], ["C", 0.1667, 0.3333, 0.4321], ["C", 0.3333, 0.6667, 0.4321], ["C", 0.3333, 0.1667, 0.4321], ["C", 0.5, 0.5, 0.4321], ["C", 0.6667, 0.8333, 0.4321], ["C", 0.5, 1.0, 0.4321], ["C", 0.6667, 0.3333, 0.4321], ["C", 0.8333, 0.6667, 0.4321], ["C", 0.8333, 0.1667, 0.4321], ["Si", 1.0, 0.5, 0.3895], ["Si", 0.1667, 0.8333, 0.3895], ["Si", 0.0, 0.0, 0.3895], ["Si", 0.1667, 0.3333, 0.3895], ["Si", 0.3333, 0.6667, 0.3895], ["Si", 0.3333, 0.1667, 0.3895], ["Si", 0.5, 0.5, 0.3895], ["Si", 0.6667, 0.8333, 0.3895], ["Si", 0.5, 1.0, 0.3895], ["Si", 0.6667, 0.3333, 0.3895], ["Si", 0.8333, 0.6667, 0.3895], ["Si", 0.8333, 0.1667, 0.3895], ["C", 0.1667, 0.6667, 0.3754], ["C", 0.3333, 0.0, 0.3754], ["C", 0.1667, 0.1667, 0.3754], ["C", 0.3333, 0.5, 0.3754], ["C", 0.5, 0.8333, 0.3754], ["C", 0.5, 0.3333, 0.3754], ["C", 0.6667, 0.6667, 0.3754], ["C", 0.8333, 0.0, 0.3754], ["C", 0.6667, 0.1667, 0.3754], ["C", 0.8333, 0.5, 0.3754], ["C", 0.0, 0.8333, 0.3754], ["C", 0.0, 0.3333, 0.3754], ["H", 0.1667, 0.6667, 0.3513], ["H", 0.3333, 0.0, 0.3513], ["H", 0.1667, 0.1667, 0.3513], ["H", 0.3333, 0.5, 0.3513], ["H", 0.5, 0.8333, 0.3513], ["H", 0.5, 0.3333, 0.3513], ["H", 0.6667, 0.6667, 0.3513], ["H", 0.8333, 0.0, 0.3513], ["H", 0.6667, 0.1667, 0.3513], ["H", 0.8333, 0.5, 0.3513], ["H", 0.0, 0.8333, 0.3513], ["H", 0.0, 0.3333, 0.3513], ["Si", 0.0029, 0.5017, 0.0003], ["Si", 0.172, 0.8367, 0.0015], ["Si", 0.0054, 0.9995, 0.9975], ["Si", 0.1664, 0.3353, 0.0001], ["Si", 0.3364, 0.6706, 0.9994], ["Si", 0.3325, 0.1655, 0.0006], ["Si", 0.5017, 0.5017, 0.0001], ["Si", 0.6709, 0.8348, 0.9992], ["Si", 0.5034, 0.0001, 0.9986], ["Si", 0.6695, 0.3322, 0.9982], ["Si", 0.8377, 0.6634, 0.9986], ["Si", 0.839, 0.169, 0.9988], ["C", 0.1695, 0.6682, 0.0141], ["C", 0.3389, 0.0027, 0.0144], ["C", 0.1666, 0.1673, 0.0137], ["C", 0.3344, 0.5018, 0.0136], ["C", 0.5045, 0.8348, 0.0136], ["C", 0.5018, 0.3335, 0.0131], ["C", 0.6714, 0.6679, 0.0128], ["C", 0.8384, 0.0012, 0.0124], ["C", 0.6704, 0.1663, 0.0128], ["C", 0.8347, 0.4988, 0.0137], ["C", 0.0014, 0.8329, 0.0133], ["C", 0.0014, 0.3346, 0.0141], ["Si", 0.1671, 0.6668, 0.0566], ["Si", 0.3349, 0.0008, 0.0566], ["Si", 0.166, 0.1664, 0.0563], ["Si", 0.3332, 0.5003, 0.0563], ["Si", 0.5009, 0.8337, 0.0562], ["Si", 0.5003, 0.3331, 0.0561], ["Si", 0.6678, 0.667, 0.056], ["Si", 0.8345, 0.0003, 0.0558], ["Si", 0.6673, 0.1664, 0.0558], ["Si", 0.8333, 0.4997, 0.0562], ["Si", 0.9996, 0.8332, 0.0561], ["Si", 0.9998, 0.3333, 0.0565], ["C", 0.1667, 0.5, 0.0706], ["C", 0.3333, 0.8333, 0.0706], ["C", 0.1667, 1.0, 0.0706], ["C", 0.3333, 0.3333, 0.0706], ["C", 0.5, 0.6667, 0.0706], ["C", 0.5, 0.1667, 0.0706], ["C", 0.6667, 0.5, 0.0706], ["C", 0.8333, 0.8333, 0.0706], ["C", 0.6667, 1.0, 0.0706], ["C", 0.8333, 0.3333, 0.0706], ["C", 0.0, 0.6667, 0.0706], ["C", 0.0, 0.1667, 0.0706], ["Si", 0.1667, 0.5, 0.1132], ["Si", 0.3333, 0.8333, 0.1132], ["Si", 0.1667, 1.0, 0.1132], ["Si", 0.3333, 0.3333, 0.1132], ["Si", 0.5, 0.6667, 0.1132], ["Si", 0.5, 0.1667, 0.1132], ["Si", 0.6667, 0.5, 0.1132], ["Si", 0.8333, 0.8333, 0.1132], ["Si", 0.6667, 1.0, 0.1132], ["Si", 0.8333, 0.3333, 0.1132], ["Si", 0.0, 0.6667, 0.1132], ["Si", 0.0, 0.1667, 0.1132], ["C", 0.1667, 0.6667, 0.1273], ["C", 0.3333, 0.0, 0.1273], ["C", 0.1667, 0.1667, 0.1273], ["C", 0.3333, 0.5, 0.1273], ["C", 0.5, 0.8333, 0.1273], ["C", 0.5, 0.3333, 0.1273], ["C", 0.6667, 0.6667, 0.1273], ["C", 0.8333, 0.0, 0.1273], ["C", 0.6667, 0.1667, 0.1273], ["C", 0.8333, 0.5, 0.1273], ["C", 0.0, 0.8333, 0.1273], ["C", 0.0, 0.3333, 0.1273], ["Si", 0.1667, 0.6667, 0.1698], ["Si", 0.3333, 0.0, 0.1698], ["Si", 0.1667, 0.1667, 0.1698], ["Si", 0.3333, 0.5, 0.1698], ["Si", 0.5, 0.8333, 0.1698], ["Si", 0.5, 0.3333, 0.1698], ["Si", 0.6667, 0.6667, 0.1698], ["Si", 0.8333, 0.0, 0.1698], ["Si", 0.6667, 0.1667, 0.1698], ["Si", 0.8333, 0.5, 0.1698], ["Si", 0.0, 0.8333, 0.1698], ["Si", 0.0, 0.3333, 0.1698], ["C", 1.0, 0.5, 0.1838], ["C", 0.1667, 0.8333, 0.1838], ["C", 0.0, 0.0, 0.1838], ["C", 0.1667, 0.3333, 0.1838], ["C", 0.3333, 0.6667, 0.1838], ["C", 0.3333, 0.1667, 0.1838], ["C", 0.5, 0.5, 0.1838], ["C", 0.6667, 0.8333, 0.1838], ["C", 0.5, 1.0, 0.1838], ["C", 0.6667, 0.3333, 0.1838], ["C", 0.8333, 0.6667, 0.1838], ["C", 0.8333, 0.1667, 0.1838], ["Si", 1.0, 0.5, 0.2263], ["Si", 0.1667, 0.8333, 0.2263], ["Si", 0.0, 0.0, 0.2263], ["Si", 0.1667, 0.3333, 0.2263], ["Si", 0.3333, 0.6667, 0.2263], ["Si", 0.3333, 0.1667, 0.2263], ["Si", 0.5, 0.5, 0.2263], ["Si", 0.6667, 0.8333, 0.2263], ["Si", 0.5, 1.0, 0.2263], ["Si", 0.6667, 0.3333, 0.2263], ["Si", 0.8333, 0.6667, 0.2263], ["Si", 0.8333, 0.1667, 0.2263], ["C", 0.1667, 0.6667, 0.2405], ["C", 0.3333, 0.0, 0.2405], ["C", 0.1667, 0.1667, 0.2405], ["C", 0.3333, 0.5, 0.2405], ["C", 0.5, 0.8333, 0.2405], ["C", 0.5, 0.3333, 0.2405], ["C", 0.6667, 0.6667, 0.2405], ["C", 0.8333, 0.0, 0.2405], ["C", 0.6667, 0.1667, 0.2405], ["C", 0.8333, 0.5, 0.2405], ["C", 0.0, 0.8333, 0.2405], ["C", 0.0, 0.3333, 0.2405], ["H", 0.1667, 0.6667, 0.2646], ["H", 0.3333, 0.0, 0.2646], ["H", 0.1667, 0.1667, 0.2646], ["H", 0.3333, 0.5, 0.2646], ["H", 0.5, 0.8333, 0.2646], ["H", 0.5, 0.3333, 0.2646], ["H", 0.6667, 0.6667, 0.2646], ["H", 0.8333, 0.0, 0.2646], ["H", 0.6667, 0.1667, 0.2646], ["H", 0.8333, 0.5, 0.2646], ["H", 0.0, 0.8333, 0.2646], ["H", 0.0, 0.3333, 0.2646], ["Ti", 0.5707, 0.4177, 0.8713], ["Ho", 0.8389, 0.0146, 0.8615], ["O", 0.6414, 0.3284, 0.6535], ["O", 0.8036, 0.7034, 0.7773], ["O", 0.6796, 0.8406, 0.9615], ["O", 0.2465, 0.0479, 0.8303], ["O", 0.9518, 0.4282, 0.9115], ["O", 0.5077, 0.4974, 0.7933], ["O", 0.0159, 0.9954, 0.9597], ["O", 0.6253, 0.7367, 0.7194], ["O", 0.3744, 0.3167, 0.8589], ["Ho", 0.5599, 0.9543, 0.8041], ["O", 0.8151, 0.8636, 0.9049], ["Ti", 0.7901, 0.1399, 0.7391], ["O", 0.0829, 0.7678, 0.8572], ["O", 0.3465, 0.6934, 0.7165], ["Ho", 0.2963, 0.9485, 0.8697], ["O", 0.9193, 0.4234, 0.826], ["O", 0.6931, 0.9728, 0.7602], ["O", 0.8275, 0.6709, 0.6546], ["O", 0.4991, 0.5055, 0.9634], ["O", 0.4619, 0.1197, 0.7003], ["Ti", 0.4613, 0.8171, 0.9335], ["O", 0.6594, 0.435, 0.8332], ["O", 0.9568, 0.2149, 0.7598], ["O", 0.0605, 0.0037, 0.7804], ["O", 0.8511, 0.6699, 0.717], ["Ho", 0.8134, 0.494, 0.6851], ["O", 0.5143, 0.9973, 0.6509], ["O", 0.4962, 0.6851, 0.9147], ["Ho", 0.6336, 0.5702, 0.7453], ["O", 0.5055, 0.9949, 0.9615], ["O", 0.3645, 0.8279, 0.8371], ["O", 0.429, 0.9335, 0.7596], ["O", 0.3724, 0.8278, 0.9], ["O", 0.5942, 0.4155, 0.7075], ["O", 0.4782, 0.7163, 0.7769], ["O", 0.0982, 0.9765, 0.8965], ["Ti", 0.8059, 0.9952, 0.932], ["Ti", 0.1681, 0.0225, 0.6849], ["Ho", 0.0111, 0.2956, 0.8051], ["O", 0.0073, 0.9911, 0.6552], ["O", 0.931, 0.1555, 0.9083], ["Ti", 0.4716, 0.2761, 0.6817], ["O", 0.1763, 0.8559, 0.6541], ["Ho", 0.0148, 0.8182, 0.7494], ["O", 0.2786, 0.2151, 0.7001], ["O", 0.6772, 0.8582, 0.6541], ["O", 0.3506, 0.0699, 0.9145], ["O", 0.3633, 0.458, 0.7402], ["Ho", 0.3233, 0.4982, 0.6886], ["Ti", 0.9639, 0.7949, 0.8835], ["O", 0.0061, 0.5012, 0.9634], ["Ti", 0.9741, 0.2994, 0.6821], ["Ho", 0.1644, 0.2057, 0.744], ["O", 0.5934, 0.5962, 0.8686], ["Ho", 0.1361, 0.6397, 0.8231], ["O", 0.1486, 0.3434, 0.6532], ["O", 0.1764, 0.5198, 0.7888], ["O", 0.3764, 0.1843, 0.7607], ["O", 0.1835, 0.8555, 0.9651], ["Ti", 0.5109, 0.8048, 0.7393], ["O", 0.8403, 0.0841, 0.7], ["O", 0.3256, 0.149, 0.6514], ["Ho", 0.3413, 0.3365, 0.9356], ["O", 0.7766, 0.135, 0.8294], ["Ti", 0.2143, 0.3439, 0.8649], ["O", 0.8263, 0.6059, 0.9004], ["Ti", 0.7216, 0.2837, 0.8369], ["O", 0.2544, 0.5167, 0.8498], ["O", 0.9796, 0.4734, 0.6553], ["O", 0.9097, 0.8601, 0.8439], ["O", 0.6668, 0.2084, 0.7518], ["O", 0.2279, 0.3073, 0.7917], ["Ho", 0.666, 0.6396, 0.9277], ["O", 0.0782, 0.7591, 0.9172], ["O", 0.6379, 0.8391, 0.8373], ["O", 0.3337, 0.6688, 0.6548], ["O", 0.8408, 0.6498, 0.961], ["O", 0.0535, 0.2032, 0.8474], ["Ti", 0.475, 0.1063, 0.7428], ["O", 0.5659, 0.9557, 0.7067], ["Ho", 0.338, 0.8474, 0.685], ["Ti", 0.6761, 0.0146, 0.6732], ["O", 0.5558, 0.1628, 0.8147], ["O", 0.8565, 0.3319, 0.7059], ["O", 0.1131, 0.3428, 0.709], ["O", 0.8586, 0.1723, 0.9611], ["O", 0.8243, 0.1716, 0.6501], ["Ti", 0.1752, 0.9729, 0.9368], ["O", 0.342, 0.6882, 0.9629], ["O", 0.4688, 0.467, 0.6554], ["O", 0.1921, 0.3642, 0.9053], ["O", 0.6428, 0.2583, 0.8757], ["O", 0.1605, 0.3378, 0.9628], ["Ti", 0.9445, 0.5855, 0.9313], ["O", 0.6517, 0.9948, 0.9147], ["O", 0.0925, 0.7796, 0.7942], ["O", 0.1971, 0.9021, 0.7115], ["O", 0.0225, 0.9875, 0.7151], ["Ho", 0.4504, 0.7147, 0.8673], ["Ti", 0.3398, 0.5056, 0.7781], ["Ho", 0.8253, 0.8297, 0.6889], ["O", 0.3135, 0.157, 0.9634], ["Ho", 0.6925, 0.6669, 0.8192], ["O", 0.6721, 0.3268, 0.9619], ["Ti", 0.0742, 0.9196, 0.8143], ["Ho", 0.5837, 0.1807, 0.9253], ["O", 0.544, 0.3938, 0.913], ["Ti", 0.0157, 0.3236, 0.9315], ["Ho", 0.4109, 0.2598, 0.8075]]}, "definitions": "The barrier for holes is the channel's valence edge less the insulator's, and that for electrons is the insulator's conduction edge less the channel's. By our own rule, the glass's valence edge passes over one filled level for every 20 anions, which in oxides usually puts it 0.2 to 0.7 eV under the highest, and with nitrogen can put it further. Its conduction edge passes over up to as many empty levels that are spread over fewer than ten atoms.", "run_times": ["r²SCAN and HSE06 on the channel's crystal in our DFT code (8 atoms): 8 s on 16 vCPUs (Intel Xeon).", "melt, quench and vibrations of the glass with PET-MAD, 6 runs (99 atoms): 982 to 1,122 s each on 4 vCPUs (Intel Xeon).", "r²SCAN relaxation of the glass in our DFT code, 6 runs (99 atoms): 205 to 442 s each on 16 vCPUs (AMD EPYC, Intel Xeon).", "levels of the glass in our DFT code, once with HSE06 and twice with dielectric-dependent PBE0, 6 runs (99 atoms): 241 to 452 s each on 16 vCPUs (AMD EPYC).", "melt and quench of the insulator on the channel with PET-MAD, 10 runs (279 atoms): 628 to 1,791 s each on 16 vCPUs (AMD EPYC, Intel Xeon).", "r²SCAN relaxation of the stack in our DFT code, 10 runs (375 atoms): 253 to 463 s each on 16 vCPUs (AMD EPYC, Intel Xeon)."]}